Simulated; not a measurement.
{"formula": "NiMn(OH)2Cl2", "space_group": "P3m1", "property": "band gap", "method": {"name": "HSE06, without phonons or spin–orbit coupling", "program": "dft", "known_error": "In our tests on 44 magnetic insulators of 3d metals, HSE06 missed the measured gap, mostly an edge of absorption, by 0.7 eV on average, and was usually too wide."}, "notes": ["The least direct gap is taken within one spin.", "Whether the gap is direct is judged in the zone of the magnetic cell, which is 4 times as large as the crystal's primitive cell and folds its bands.", "Excitations within a partly filled d shell can absorb light far below this gap.", "The remaining notes are on the crystal's structure and ground state.", "r²SCAN+U+rVV10 can choose the wrong magnetic order, or give one to a crystal that really has none."], "caution": "The crystal's structure or ground state is in some doubt; see the notes after the results.", "structure": {"cell": {"a": 3.373, "c": 10.367}, "sites": [["Ni", "1a", 0, 0, 0], ["Mn", "1b", "1/3", "2/3", 0.4945], ["O", "1c", "2/3", "1/3", 0.4094], ["O", "1c", "2/3", "1/3", 0.9212], ["H", "1c", "2/3", "1/3", 0.316], ["H", "1c", "2/3", "1/3", 0.8277], ["Cl", "1a", 0, 0, 0.6558], ["Cl", "1b", "1/3", "2/3", 0.1425]], "relaxed_in": "r²SCAN+U+rVV10 (U = 2.4 eV on Ni and 1.7 eV on Mn)", "starting_structure": "a calculated one from the Open Quantum Materials Database"}, "values": {"band_gap_eV": 3.63, "gap_type": "indirect", "least_direct_gap_eV": 3.68, "sizes_of_the_largest_moments_within_atomic_spheres_μB": {"Mn": 4.21, "Ni": 1.71, "Cl": 0.11}}, "ground_state": {"method": "r²SCAN+U+rVV10", "program": "dft", "energy_above_hull_meV_per_atom": 37, "band_gap_eV": 2.52, "magnetic_order": "ferrimagnetic"}, "notes_on_the_results": {"notes": ["Both edges belong to the minority spin.", "The remaining notes are on the crystal's structure and ground state.", "In its magnetic order, a distortion shifts atoms by up to 0.02 Å, which is averaged out in the structure that is given."]}, "run_times": {"this_property": ["HSE06 single point with band energies (32 atoms, 18 k-points, bands at 10 k-points, spin-polarised): 2.9 min on 16 vCPUs (AMD EPYC)."]}}